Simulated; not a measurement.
{"formula": "ZnWO4", "space_group": "P2/c", "property": "point defect", "of": {"defect": "F on O's site", "site": ["O", "4g", 0.2832, 0.394, 0.0635]}, "method": {"name": "HSE06 supercell at one k-point, with the atoms held where r²SCAN left them after a search in PBEsol, and corrected for its size", "program": "VASP 6.6.1, with our DFT code for the band gap and the permittivities, and pydefect 0.10.1 for the correction", "known_error": "Twenty donors' levels were 0.13 eV from measured ones on average, but the eight deeper than 0.1 eV were 0.3 off and the worst 1.2."}, "notes": ["Charges from +1 to −1 were calculated, in a supercell of 96 atoms whose images lie 11.0 Å apart. There, at one mean-value k-point, away from Γ, VASP relaxed nine defect structures with PBEsol, and then, with r²SCAN, the best at each charge that the defect held. A relaxation stops, often at its first step in the second functional, once it is predicted to gain under 4 meV more in the first or 8 meV in the second, and that gain is counted. One that runs out of steps may have up to 50 meV left. The size correction (after Kumagai and Oba) uses a static permittivity of 14 to 22 by axis. Of two sites it is on the one that is lowest at a charge of +1, by 0.07 eV in PBEsol. Its other charges were started only there, and on another site its levels may differ.", "VASP then ran HSE06 on three of the defect's structures and on the perfect cell, with the atoms held. Those are the states that were stable in r²SCAN or might become so, and the hybrid hasn't tested any other charge. The valence-band top is the perfect cell's highest level, moved by r²SCAN's step from its k-point to the true top, and the gap of 4.4 eV is HSE06's by our DFT code. These values leave out spin–orbit coupling, which hardly changes the ground state's gap.", "Only the nearest neighbours are listed, so longer bonds may be left out.", "In such a compound of W, HSE06's gap may be too wide as well as too narrow, and the levels' depths err with it.", "The remaining notes are on the crystal's structure and ground state.", "In a wide-gap oxide of Ti, V, Nb, Ta, Mo or W, the gap in r²SCAN is typically 0 to 15% below the measured edge of absorption, by our tests."], "caution": "Some of these results are doubtful; see the notes after them.", "structure": {"cell": {"a": 4.675, "b": 5.725, "c": 4.912, "beta": 90.56}, "sites": [["Zn", "2e", 0, 0.1795, 0.25], ["W", "2f", 0.5, 0.683, 0.25], ["O", "4g", 0.2438, 0.124, 0.5969], ["O", "4g", 0.2832, 0.394, 0.0635]], "relaxed_in": "r²SCAN", "starting_structure": "a measured one from the Crystallography Open Database"}, "values": {"host_band_gap_eV": 4.39, "stable_charges": [1, 0], "further_charges_may_be_stable": true, "transition_levels": [{"charges": "+1/0", "above_valence_band_eV": 3.83, "below_conduction_band_eV": 0.56}]}, "ground_state": {"method": "r²SCAN", "program": "our DFT code", "energy_above_hull_meV_per_atom": 0, "magnetic_order": "none"}, "notes_on_the_results": {"notes": ["As the Fermi level rises through the gap, the defect's charge goes from +1 to 0. (+1/0) lies 3.83 eV above the valence-band top and 0.56 eV below the conduction-band bottom. No negative state was found to be stable in the gap (but no starting structure put a second electron into the first one's distortion).", "Counting from the valence-band top, the study from r²SCAN's energies, in the same gap, has (+1/0) at 3.68 eV. That study's energy at a charge of 0 isn't plain r²SCAN's, whose self-interaction tends to spread a carrier. The trapped electron's energy is taken from its orbital, as calculated in the same structure without that carrier.", "At a charge of +1, it has 2 W at 2.09 to 2.30 Å, 1 Zn at 2.15 Å and 1 O at 2.46 Å, where O had 2 W at 1.90 to 2.14 Å, 1 Zn at 2.03 Å and 1 O at 2.45 Å. At a charge of 0, with one unpaired electron and 81% of the atoms' spin on one W, it has 1 Zn at 2.07 Å, 2 W at 2.14 to 2.26 Å and 1 O at 2.50 Å, where O had 2 W at 1.90 to 2.14 Å, 1 Zn at 2.03 Å and 1 O at 2.45 Å.", "With self-interaction taken out, the study in r²SCAN traps an electron 0.71 eV from the conduction-band bottom, at a charge of 0. Methods can differ by half an eV or more on such a carrier, even on one structure.", "At a charge of −1 the extra electrons spread widely from each of the search's usual starting structures that settled in PBEsol, whose conduction band lies too low. A DX centre isn't ruled out.", "The remaining notes are on the crystal's structure and ground state.", "Learned potentials relaxed some other structures of this formula and put them higher, and DFT didn't calculate them, so one may still be lower."]}, "run_times": {"this_property": ["Our DFT code, r²SCAN single point (12 atoms, 72 k-points): 9 s on 4 vCPUs (Intel Xeon Platinum 8259CL).", "Our DFT code, HSE06 single point with band energies (12 atoms, 48 k-points, bands at 5 k-points): 36 s on 16 vCPUs (AMD EPYC).", "Our DFT code, r²SCAN single point with band energies (12 atoms, 160 k-points, bands at 4 k-points): 10 s on 4 vCPUs (Intel Xeon 6975P-C).", "Our DFT code, r²SCAN DFPT Γ-point phonons, permittivity and Born charges with their ground state (12 atoms, 72 k-points, further k-points of its own for the field's response): 55 s on 4 vCPUs (Intel Xeon 6975P-C).", "pydefect, finite-size charge corrections, 15 runs: 2 to 4 s each on 4 vCPUs, summing to 36 s.", "Its runs, timed or not, include those on the perfect crystal, and the semilocal search for the defect's structures."]}}